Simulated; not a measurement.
{"material": "amorphous Nb₀.₈Y₀.₂O₂.₃ on monolayer WSe₂", "family": "amorphous insulators on monolayer channels", "design": {"channel": "WSe2", "host": "Nb", "guest": "Y", "share": 0.2, "nitrogen": 0}, "what": "one cell of amorphous Nb₀.₈Y₀.₂O₂.₃", "formula": "Nb24Y6O69", "method": "Quenched from the melt with the learned potential PET-MAD, which also gave the vibrations, and relaxed with its cell in r²SCAN (our DFT code). The gap with vibrations is from one snapshot, so its difference from the gap at rest is noisy. A gap is at Γ. It passes over one filled level for every 20 anions, and up to as many empty ones that are spread over fewer than ten atoms. The number of empty levels that are passed over is 1 in r²SCAN, 1 in HSE06, and in dielectric-dependent PBE0 1 at rest and 0 in the snapshot. So those four gaps may not all end on the same level. With no empty level passed over in each, and the same filled ones, the gaps would be 3.61, 4.64, 5.46 and 5.24 eV. Our DFT code is version 0.2.0, and VASP is version 6.6.1, in our patched build r10. PET-MAD gives forces in two ways, as the gradient of its energy and by a quicker direct prediction, which needn't agree with it. This cell was quenched with the gradient, and the glasses in the method's own check against measurements with the direct forces. The optical permittivity is from r²SCAN in VASP.", "check_against_measurements": {"summary": "This method failed its check, against 20 barriers for holes by photoemission on MoS₂ and WS₂ of one or more layers. A change of insulator was 1.31 eV off (root mean square), where 0.5 was allowed and predicting no change gives 1.28. The values were 1.0 eV off, and the worst, one each of TiO₂ and ZnO, 2.5 eV. Three changes of channel on silica were 0.95 eV off, against 0.57. Six conduction edges by internal photoemission were from 0.4 eV too low to 1.4 eV too high. These figures are from before hydrogen was tethered to the anions in the melt. The channel's gap, which the barrier for electrons subtracts, is unchecked, as are the density, the permittivity and the bonds.", "properties": {}}, "caveats": ["By our own rule, a cell is partly crystallised if its cations' strongest Bragg peak is over half a perfect crystal's. Glassy ones have 0.15 to 0.4 of it, and some lie between.", "The hybrid's gaps of these glasses can miss those of real films by about 2 eV either way. Silica's is 9.9 eV against a measured 8.9 (Afanas'ev and Stesmans, 2000)."], "quench_ps": 14.1, "partly_crystallised": false, "density_g_cm3": 3.92, "optical_permittivity_zz": 3.919, "gap_ev": {"r2scan": 3.74, "hse06": 4.776, "dielectric_dependent_pbe0": 5.589, "dielectric_dependent_pbe0_with_vibrations": 5.241}, "cations": {"Nb": {"anions_around": 5.125, "median_bond_angstrom": 1.937}, "Y": {"anions_around": 6.5, "median_bond_angstrom": 2.304}}, "largest_force_left_ev_angstrom": 0.032, "structure_from_learned_potential": {"lattice_angstrom": [[11.786, 0.0, 0.0], [0.0, 11.786, 0.0], [0.0, 0.0, 11.786]], "sites_fractional": [["Nb", 0.7286, 0.0135, 0.655], ["Nb", 0.5422, 0.5507, 0.5976], ["Nb", 0.9136, 0.2881, 0.1945], ["Y", 0.0214, 0.4073, 0.7697], ["Y", 0.4043, 0.2888, 0.5029], ["O", 0.2019, 0.0561, 0.0443], ["O", 0.053, 0.3075, 0.127], ["Nb", 0.649, 0.7799, 0.205], ["O", 0.7047, 0.2541, 0.797], ["O", 0.8525, 0.986, 0.7475], ["O", 0.7909, 0.1537, 0.6134], ["O", 0.0449, 0.4662, 0.9647], ["O", 0.376, 0.1302, 0.8658], ["Nb", 0.8216, 0.2579, 0.9018], ["O", 0.2775, 0.8609, 0.3319], ["O", 0.7473, 0.9085, 0.5388], ["O", 0.5048, 0.4483, 0.4947], ["O", 0.1917, 0.7602, 0.1142], ["O", 0.313, 0.4014, 0.3753], ["O", 0.6345, 0.4421, 0.6835], ["O", 0.7211, 0.59, 0.9503], ["O", 0.8915, 0.5377, 0.4546], ["Nb", 0.6689, 0.7351, 0.8905], ["O", 0.9462, 0.6582, 0.8964], ["Nb", 0.2784, 0.1394, 0.1532], ["O", 0.8626, 0.733, 0.414], ["Y", 0.0318, 0.0543, 0.3255], ["Nb", 0.843, 0.6403, 0.5786], ["O", 0.0765, 0.9181, 0.7342], ["O", 0.9086, 0.1249, 0.1955], ["O", 0.4331, 0.5531, 0.7248], ["O", 0.8489, 0.9871, 0.3565], ["O", 0.7936, 0.3559, 0.5219], ["O", 0.2884, 0.2845, 0.0918], ["O", 0.6093, 0.0501, 0.3614], ["Y", 0.9197, 0.8231, 0.8102], ["Nb", 0.3388, 0.7715, 0.4679], ["O", 0.1793, 0.309, 0.8856], ["O", 0.573, 0.2352, 0.5663], ["O", 0.57, 0.9916, 0.9804], ["Nb", 0.1444, 0.7921, 0.2703], ["O", 0.4043, 0.0488, 0.2011], ["O", 0.7341, 0.6532, 0.2633], ["O", 0.1879, 0.1443, 0.2752], ["Nb", 0.9492, 0.3656, 0.4668], ["Nb", 0.7458, 0.0961, 0.2791], ["Nb", 0.2743, 0.2169, 0.7895], ["O", 0.0902, 0.4523, 0.4279], ["Nb", 0.7119, 0.9963, 0.0272], ["O", 0.8038, 0.1023, 0.9513], ["O", 0.5299, 0.7779, 0.8418], ["Nb", 0.2918, 0.5569, 0.8004], ["O", 0.7645, 0.2431, 0.3075], ["O", 0.9525, 0.2291, 0.8214], ["O", 0.6031, 0.7446, 0.0645], ["O", 0.5947, 0.0071, 0.7281], ["O", 0.7567, 0.7258, 0.7591], ["Y", 0.4524, 0.9608, 0.8403], ["Nb", 0.2059, 0.5006, 0.3335], ["O", 0.2526, 0.6546, 0.3651], ["O", 0.991, 0.0104, 0.5206], ["O", 0.005, 0.3057, 0.6029], ["O", 0.8934, 0.5797, 0.1268], ["O", 0.6831, 0.6267, 0.5613], ["O", 0.1896, 0.4842, 0.1754], ["Nb", 0.902, 0.8802, 0.4744], ["O", 0.4465, 0.6702, 0.5211], ["Nb", 0.8877, 0.5992, 0.2934], ["O", 0.7667, 0.8589, 0.9395], ["O", 0.2317, 0.7837, 0.5796], ["O", 0.2363, 0.7025, 0.7956], ["O", 0.3347, 0.9482, 0.6963], ["O", 0.0385, 0.657, 0.2823], ["O", 0.2823, 0.5007, 0.9503], ["O", 0.4318, 0.9007, 0.4783], ["O", 0.6767, 0.1127, 0.1386], ["O", 0.3935, 0.1225, 0.42], ["O", 0.0961, 0.9288, 0.1903], ["Nb", 0.2194, 0.8577, 0.7353], ["Nb", 0.4587, 0.0013, 0.3516], ["Nb", 0.1723, 0.4007, 0.0325], ["O", 0.8255, 0.3153, 0.0627], ["O", 0.9809, 0.2438, 0.3722], ["O", 0.0442, 0.8597, 0.3812], ["O", 0.9137, 0.5414, 0.6714], ["O", 0.3441, 0.2969, 0.6736], ["O", 0.8553, 0.42, 0.867], ["O", 0.1841, 0.4856, 0.7201], ["Nb", 0.1575, 0.895, 0.0285], ["Nb", 0.6919, 0.3008, 0.6328], ["O", 0.0248, 0.8807, 0.9607], ["Nb", 0.8758, 0.5482, 0.9723], ["O", 0.5286, 0.8375, 0.2829], ["Y", 0.9941, 0.1049, 0.6773], ["O", 0.7406, 0.9075, 0.1708], ["O", 0.1695, 0.1322, 0.7159], ["O", 0.9018, 0.4297, 0.2852], ["O", 0.9255, 0.7802, 0.6146], ["O", 0.264, 0.8899, 0.9015]]}, "structure_after_r2scan": {"lattice_angstrom": [[11.774, 0.372, 0.32], [0.372, 11.928, 0.114], [0.32, 0.114, 11.686]], "sites_fractional": [["Nb", 0.7328, 0.0287, 0.6664], ["Nb", 0.5442, 0.5591, 0.5823], ["Nb", 0.909, 0.291, 0.2031], ["Y", 0.0219, 0.3961, 0.7705], ["Y", 0.4221, 0.3012, 0.5028], ["O", 0.2201, 0.0361, 0.0494], ["O", 0.0457, 0.3162, 0.1285], ["Nb", 0.6517, 0.7843, 0.2055], ["O", 0.7028, 0.2795, 0.811], ["O", 0.8582, 0.9875, 0.7493], ["O", 0.7976, 0.1666, 0.6312], ["O", 0.0478, 0.4746, 0.9641], ["O", 0.369, 0.1219, 0.8596], ["Nb", 0.8183, 0.2616, 0.9122], ["O", 0.2762, 0.838, 0.3049], ["O", 0.7524, 0.9227, 0.5517], ["O", 0.5288, 0.451, 0.4829], ["O", 0.1826, 0.7477, 0.1023], ["O", 0.3245, 0.407, 0.3738], ["O", 0.6159, 0.4524, 0.6895], ["O", 0.7244, 0.5885, 0.9483], ["O", 0.894, 0.5388, 0.4657], ["Nb", 0.6775, 0.7339, 0.891], ["O", 0.9388, 0.6689, 0.9103], ["Nb", 0.2837, 0.1299, 0.148], ["O", 0.8605, 0.735, 0.4263], ["Y", 0.0314, 0.05, 0.3263], ["Nb", 0.8428, 0.6483, 0.598], ["O", 0.0873, 0.9259, 0.7281], ["O", 0.9117, 0.1271, 0.1986], ["O", 0.4118, 0.5697, 0.6947], ["O", 0.8533, 0.9776, 0.3514], ["O", 0.7895, 0.3641, 0.5291], ["O", 0.2801, 0.2737, 0.0815], ["O", 0.6204, 0.041, 0.3725], ["Y", 0.9315, 0.8259, 0.8094], ["Nb", 0.3375, 0.7724, 0.4478], ["O", 0.1711, 0.3047, 0.8812], ["O", 0.5799, 0.2348, 0.5846], ["O", 0.5563, 0.9913, 0.9914], ["Nb", 0.1395, 0.7771, 0.2634], ["O", 0.4188, 0.0592, 0.2046], ["O", 0.7311, 0.6618, 0.282], ["O", 0.1887, 0.132, 0.2724], ["Nb", 0.9458, 0.3662, 0.4689], ["Nb", 0.7504, 0.0943, 0.2777], ["Nb", 0.272, 0.2149, 0.7812], ["O", 0.0901, 0.439, 0.4165], ["Nb", 0.7012, 0.9956, 0.0223], ["O", 0.7857, 0.1057, 0.9461], ["O", 0.5379, 0.7726, 0.8425], ["Nb", 0.2768, 0.5563, 0.7854], ["O", 0.7529, 0.2377, 0.3146], ["O", 0.9502, 0.2224, 0.8264], ["O", 0.6107, 0.7469, 0.0661], ["O", 0.601, 0.0156, 0.7495], ["O", 0.7697, 0.723, 0.7512], ["Y", 0.4498, 0.9521, 0.8453], ["Nb", 0.2074, 0.4961, 0.3288], ["O", 0.2386, 0.647, 0.3646], ["O", 0.9868, 0.0105, 0.5174], ["O", 0.0033, 0.3043, 0.6032], ["O", 0.8836, 0.576, 0.1358], ["O", 0.6848, 0.6306, 0.5677], ["O", 0.1972, 0.4786, 0.1684], ["Nb", 0.9045, 0.8789, 0.4784], ["O", 0.458, 0.6748, 0.4831], ["Nb", 0.8826, 0.5991, 0.307], ["O", 0.7633, 0.8617, 0.9304], ["O", 0.2401, 0.7772, 0.5758], ["O", 0.2076, 0.6996, 0.7975], ["O", 0.3505, 0.93, 0.6933], ["O", 0.0315, 0.6504, 0.2794], ["O", 0.2829, 0.4864, 0.9329], ["O", 0.4016, 0.9118, 0.4636], ["O", 0.6732, 0.1069, 0.1436], ["O", 0.4071, 0.1403, 0.4235], ["O", 0.0886, 0.92, 0.1875], ["Nb", 0.2279, 0.8521, 0.73], ["Nb", 0.4688, 0.0141, 0.3546], ["Nb", 0.1751, 0.4003, 0.0285], ["O", 0.8171, 0.3095, 0.0745], ["O", 0.9738, 0.2425, 0.3723], ["O", 0.0487, 0.8498, 0.3852], ["O", 0.9167, 0.5414, 0.6807], ["O", 0.3473, 0.3038, 0.6741], ["O", 0.8636, 0.4182, 0.8819], ["O", 0.175, 0.4854, 0.7112], ["Nb", 0.1539, 0.889, 0.0257], ["Nb", 0.6873, 0.3122, 0.6447], ["O", 0.024, 0.8927, 0.9559], ["Nb", 0.8816, 0.5499, 0.981], ["O", 0.5283, 0.8507, 0.2827], ["Y", 0.9974, 0.1054, 0.6744], ["O", 0.7452, 0.9015, 0.1617], ["O", 0.1735, 0.14, 0.7018], ["O", 0.8868, 0.4295, 0.2964], ["O", 0.9357, 0.7796, 0.6173], ["O", 0.2668, 0.8782, 0.8967]]}, "run_times": ["r²SCAN and HSE06 on the channel in our DFT code, 2 runs (3 to 12 atoms): 24 to 45 s each on 16 vCPUs (AMD EPYC, Intel Xeon).", "melt and quench of the film with PET-MAD, 16 runs (131 atoms): 2,088 to 4,476 s each on 4 vCPUs (AMD EPYC).", "relaxation of the sheet on the film with PET-MAD and D3, 16 runs (167 atoms): 264 to 765 s each on 4 vCPUs (AMD EPYC, Intel Xeon).", "r²SCAN+rVV10 relaxation of the stack in our DFT code, 16 runs (167 atoms): 78 to 166 s each on 16 vCPUs (AMD EPYC).", "melt, quench and vibrations of the glass with PET-MAD, on its energy's gradient, 6 runs (99 atoms): 3,350 to 3,581 s each on 4 vCPUs (AMD EPYC).", "r²SCAN relaxation of the glass in our DFT code, 6 runs (99 atoms): 157 to 786 s each on 16 vCPUs (AMD EPYC, Intel Xeon).", "levels of the glass in our DFT code, once with HSE06 and twice with dielectric-dependent PBE0, 6 runs (99 atoms): 423 to 667 s each on 16 vCPUs (Intel Xeon)."]}